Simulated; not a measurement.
{"formula": "CuAlS2", "space_group": "I-42d", "property": "the thermal expansion, the Grüneisen parameter, and the volume and bulk modulus when warm", "method": {"name": "quasi-harmonic phonons, starting from the crystal as relaxed in r²SCAN", "program": "The DFT code; the learned potential PET-OMAD; the learned potential PET-MAD; the learned potential PET-OMat", "settings": {"functional": "PBEsol", "axes": false}, "run_in": "PBEsol", "by_quantity": ["bulk modulus: PBEsol, Reuss's bound at 300 K, on the crystal relaxed again in that", "Grüneisen parameter: PBEsol, quasi-harmonic to first order, at 300 K, on the crystal relaxed again in that", "heat capacity: PBEsol, quasi-harmonic to first order, at constant pressure, with the electrons' part, if any, at 300 K, on the crystal relaxed again in that", "linear thermal expansion: PBEsol, quasi-harmonic to first order, at 300 K, on the crystal relaxed again in that; a mean over directions", "mean linear thermal expansion: PBEsol, quasi-harmonic to first order, on the crystal relaxed again in that; a mean over directions"], "in_general": "Phonons at a few wavevectors are calculated with the crystal pulled and pushed, after relaxing it in the chosen functional. Grüneisen's relation gives the expansion, at the volume of 0 K. Further anharmonicity and magnetic disorder are left out. For 50 simple crystals at 300 K, PBEsol and r²SCAN were typically 5–10% off measurement, and one time in ten a quarter off (Adachi, 2009; Corruccini and Gniewek, 1961; others). The DFT code gives the forces and stresses. Our own scripts take the compliance and the phonons by finite differences, and sum over the modes. Learned potentials, on structures that they relaxed, usually guide the choice of wavevectors and swelling.", "caveats": ["Learned potentials only chose its wavevectors and screened its stability.", "This first-order formula was chosen here over the full quasi-harmonic one because it matched measured expansions better, and this crystal may have been among those compared."]}, "caution": "Some of these results are doubtful; see the notes after them.", "values": {"mean_linear_thermal_expansion_at_300_K_by_PBEsol_in_10⁻⁶/K": 7.0, "mean_linear_thermal_expansion_from_300_to_1000_K_by_PBEsol_in_10⁻⁶/K": 8.0, "mean_Grüneisen_parameter_at_300_K_by_PBEsol": 0.94, "thermal_pressure_coefficient_at_300_K_by_PBEsol_in_MPa/K": 1.86, "Reuss_bulk_modulus_at_300_K_by_PBEsol_in_GPa": "87.9 (and 91.2 at 0 K without vibrations)", "heat_capacity_at_constant_pressure_at_300_K_by_PBEsol_in_J/(K·mol_of_atoms)": 21.8, "volume_at_300_K_with_vibrations_by_PBEsol_in_Å³_per_atom": "18.21 (and 18.05 without them)", "mean_linear_thermal_expansion_at_300_K_in_the_full_quasi-harmonic_approximation_by_PBEsol_in_10⁻⁶/K": 7.2, "share_of_the_positive_part_of_the_expansion_at_300_K_that_modes_with_a_negative_Grüneisen_parameter_cancel_by_PBEsol_in_%": 7}, "structure": {"cell": {"a": 5.294, "c": 10.478}, "sites": [["Cu", "4a", 0, 0, 0], ["Al", "4b", 0, 0, 0.5], ["S", "8d", 0.2568, 0.25, 0.125]], "relaxed_in": "r²SCAN", "starting_structure": "a measured one from the Crystallography Open Database"}, "notes_on_the_results": {"notes": ["Thermal expansion, quasi-harmonic to first order, in the DFT code with PBEsol, after relaxing the crystal again in that method, to 18.05 Å³ per atom. The phonons are frozen waves at 3 special wavevectors, in supercells of up to 32 atoms, with the crystal pulled and pushed by up to 0.8%. As a check, another set that samples the zone more coarsely (3 special wavevectors, in supercells of up to 32 atoms) gives a mean coefficient of 6.9 × 10⁻⁶/K and a mean Grüneisen parameter of 0.93. Both sets were chosen by the learned potentials PET-OMAD and PET-MAD, which give 6.4 and 7.8 × 10⁻⁶/K for the mean coefficient, on structures that the potentials relaxed and DFT didn't.", "At 300 K the mean linear coefficient is 7.0 × 10⁻⁶/K. The mean coefficient is 2.1 at 100 K, 5.5 at 200 K, 7.6 at 400 K, 7.9 at 500 K, 8.2 at 700 K, 8.4 at 1000 K and 8.5 at 1300 K, and averages 8.0 from 300 to 1000 K. The modes and the stiffness are kept as at 0 K, so a real crystal's coefficient usually rises further when hot.", "At 300 K the coefficient is the mean Grüneisen parameter, 0.94, times the heat capacity, 1.98 J/(K cm³), over three times the bulk modulus, 89.0 GPa by Reuss's bound, all at the volume that zero-point motion gives at 0 K. The first two multiply to the thermal pressure coefficient, by which the pressure rises at fixed volume: 1.86 MPa/K. The full quasi-harmonic approximation, which lets the crystal soften as it swells and here, as a simplification, takes each frequency as a straight line in the strain, gives 7.2 × 10⁻⁶/K, and in insulators tends to overshoot.", "The lowest third of the modes, at 96 cm⁻¹ on average and with 58% of their kinetic energy on Cu, have a Grüneisen parameter of −0.02, and add −0.1 × 10⁻⁶/K to the mean coefficient. For the middle third (243 cm⁻¹, 66% on S) those are 1.64 and 4.2, and for the highest (410 cm⁻¹, 57% on S) 1.37 and 2.9. In the coarser set of wavevectors the parameters differ from these by up to 0.03, and the frequencies by up to 1%. Modes with a negative Grüneisen parameter cancel 7% of what the rest adds. In the coarser set that share is 10%.", "Zero-point motion changes the static crystal's volume by +0.60%, and warming to 300 K by a further +0.33%, which makes 18.21 Å³ per atom. That takes the bulk modulus from the static crystal's 91.2 GPa to 87.9. The heat capacity at 300 K is 21.6 J/(K·mol of atoms) at constant volume, and 21.8 at constant pressure.", "The calculated modes' frequencies follow, in cm⁻¹ at the volume of 0 K, with each one's Grüneisen parameter under an even pressure in brackets. At q = (1/4, 0, 1/4), which stands for 25.0% of the zone: 48 (−0.35), 59 (−0.17), 80 (−0.18), 86 (−0.22), 94 (0.91), 109 (1.09), 124 (0.04), 142 (0.30), 145 (0.41), 208 (1.36), 214 (1.32), 243 (1.22), 271 (2.25), 282 (2.07), 285 (2.02), 295 (1.78), 316 (1.48), 344 (1.17), 424 (1.39), 425 (1.50), 428 (1.52), 433 (1.41), 437 (1.35), 469 (1.15). At q = (1/4, 0, 3/4), which stands for 25.0% of the zone: 64 (−0.58), 75 (−0.30), 82 (−0.24), 93 (0.30), 96 (0.32), 105 (0.60), 130 (−0.41), 136 (−0.45), 170 (0.73), 204 (1.44), 215 (1.78), 226 (1.04), 270 (2.31), 278 (2.21), 284 (2.10), 290 (1.97), 323 (1.45), 337 (1.31), 425 (1.52), 426 (1.52), 430 (1.33), 443 (1.25), 445 (1.28), 459 (1.21). At q = (1/2, 1/4, 1/4), which stands for 50.0% of the zone: 70 (−0.73), 74 (−0.34), 80 (−0.35), 88 (0.07), 95 (0.36), 105 (0.50), 126 (−0.26), 139 (0.08), 175 (1.16), 195 (1.50), 221 (1.33), 228 (1.36), 268 (2.33), 280 (2.10), 287 (1.92), 291 (1.79), 323 (1.47), 341 (1.25), 424 (1.45), 426 (1.48), 432 (1.46), 436 (1.39), 441 (1.34), 455 (1.17). Here q is in the reciprocal axes of the conventional cell.", "In DFT the crystal is stable at the wavevectors that were calculated, near the volume that zero-point motion gives it, and hasn't been tested elsewhere. It is stable throughout the zone in the learned potentials PET-OMAD, PET-MAD and PET-OMat, on structures that the potentials relaxed and DFT didn't. Left out are defects, melting and other changes of phase, and any anharmonicity beyond the modes' shift with strain."]}, "run_times": {"this_calculation": ["PBEsol single point, 12 runs (8 atoms): from 1 s (75 k-points) to 6 s (245 k-points) on 4 vCPUs, summing to 36 s.", "PBEsol single point, 126 runs (32 atoms): from 10 s (36 k-points) to 36 s (48 k-points) on 16 vCPUs, summing to 37 min.", "PBEsol relaxation (8 atoms, 75 k-points, 5 steps): 6 s on 4 vCPUs (AMD EPYC).", "The learned potential PET-OMAD, relaxation, and quasi-harmonic phonons in supercells (8-atom unit cell): 73 s on 4 vCPUs (AMD EPYC).", "The learned potential PET-MAD, relaxation, and quasi-harmonic phonons in supercells (8-atom unit cell): 1.7 min on 4 vCPUs (AMD EPYC).", "The learned potential PET-OMat, relaxation, and quasi-harmonic phonons in supercells (8-atom unit cell): 73 s on 4 vCPUs (AMD EPYC).", "Together these used 10 vCPU-hours."]}}